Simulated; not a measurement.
{"formula": "BaGaF5", "space_group": "P2_12_12_1", "property": "point defect", "of": {"defect": "interstitial Ba"}, "method": {"name": "r²SCAN supercell at one k-point, searched from several starting structures in PBEsol, relaxed in VASP, given its energies by single points in our DFT code, corrected for its size, and set against HSE06's band edges", "program": "VASP 6.6.1 for the supercells' structures, with our DFT code for their energies, our DFT code for the band edges and the permittivity, and pydefect 0.10.1 for the correction", "known_error": "This sort of defect wasn't checked systematically, but donors' levels deeper than 0.1 eV were 0.4 eV from measured ones on average, and anion vacancies' 0.6 eV; formation energies were 0.5 eV off for Schottky and Frenkel pairs, nearly all in halides, and a like calculation of neutral oxygen vacancies was 0.8 eV off. All those tests but the oxygen vacancies' had VASP's energies for the supercells, and not our DFT code's. The cells weren't relaxed again in our DFT code, which would usually change the energies only slightly."}, "notes": ["Charges from +2 to 0 were calculated, in a supercell of 112 atoms whose images lie 11.4 Å apart. There, at one mean-value k-point, away from Γ, VASP relaxed seven defect structures with PBEsol, and then, with r²SCAN, the best at each charge that the defect held. A relaxation stops, often at its first step in the second functional, once it is predicted to gain under 4 meV more in the first or 8 meV in the second, and that gain is counted. One that runs out of steps may have up to 50 meV left. The size correction (after Kumagai and Oba) uses a static permittivity of 8.8 to 9.1 by axis.", "Only its likeliest places were calculated, so a lower one may have been missed. Only the nearest neighbours are listed, so longer bonds may be left out. HSE06 often makes so wide a gap too narrow, by a few tenths of an eV or, in the widest, by over 2 eV, so levels may lie further from one edge or both than is given, and one just inside the true gap may be missed. The edges' error also passes into the formation energies of charged states, and of those with a shallow or localised carrier.", "The remaining notes are on the crystal's structure and ground state.", "The gap of a halide in r²SCAN is typically 25 to 35% too narrow, by our tests."], "caution": "Some of these results are doubtful; see the notes after them.", "values": {"host_band_gap_eV": 8.54, "stable_charges": [2, 0], "further_charges_may_be_stable": true, "transition_levels": [{"charges": "+2/0", "above_valence_band_eV": 6.7, "below_conduction_band_eV": 1.84}], "formation_energy_with_fermi_level_at_valence_band_top_eV": {"+2": -6.18, "+1": 1.28, "0": 7.21}, "formation_energy_with_fermi_level_in_mid_gap_eV": 2.35, "growth_for_these_energies": {"favours_the_defect": "most", "chemical_potentials_from_elements_at_0_K_eV": {"Ba": -4.45}, "in_equilibrium_with": ["elemental Ga", "solid BaF₂ from the Materials Project"]}, "opposite_growth": {"chemical_potentials_from_elements_at_0_K_eV": {"Ba": -10.91}, "in_equilibrium_with": ["F₂ gas at 1000 K and 1 bar", "solid GaF₃ from the Materials Project"], "adds_to_formation_energy_eV": 6.45}}, "structure": {"cell": {"a": 4.93, "b": 5.679, "c": 13.933}, "sites": [["Ba", "4a", 0.2243, 0.1561, 0.1586], ["Ga", "4a", 0.1802, 0.1428, 0.4152], ["F", "4a", 0.0158, 0.8619, 0.002], ["F", "4a", 0.0356, 0.8945, 0.4846], ["F", "4a", 0.1189, 0.648, 0.1701], ["F", "4a", 0.1612, 0.0731, 0.8295], ["F", "4a", 0.1905, 0.6018, 0.8447]], "relaxed_in": "r²SCAN", "starting_structure": "a measured one from the Crystallography Open Database"}, "ground_state": {"method": "r²SCAN", "program": "our DFT code", "energy_above_hull_meV_per_atom": 0, "magnetic_order": "none"}, "notes_on_the_results": {"notes": ["Aligned by the mean electrostatic potential, HSE06's valence-band top lies 1.07 eV below r²SCAN's, and its conduction-band bottom 0.39 eV above r²SCAN's, whose gap is 7.08 eV with the supercell's settings. Unless it is said below, a deep level stays put while those edges move, so its depth changes by that edge's shift.", "The formation energies and levels are from single points in our DFT code with r²SCAN, at the same k-point, on the structures that VASP relaxed: the perfect cell's and the defect's at charges of +2, +1 and 0. The elements' energies are our DFT code's too, as the chemical potentials are. The structures, the spins and the orbitals that decide which states count are VASP's. So are r²SCAN's own gap and band edges above.", "The level (+2/0) takes more than one electron at once (negative U), and there the charge +1 lies 0.77 eV higher.", "At a charge of +2, it has 8 F at 2.40 to 2.76 Å, and one Ba atom has moved 1.7 Å away from it. At a charge of 0, it has 6 F at 2.37 to 2.82 Å, and one F atom has moved 1.2 Å away from it.", "From its element at 0 K, whatever else that would form, it costs 4.45 eV less.", "No run was made at a negative charge, since the search stops where PBEsol shows no level of the defect's own for more electrons, so such a state isn't ruled out.", "F₂ is taken as no richer than at 1000 K and 1 bar, and all else is at 0 K. With the Fermi level less than 3.09 eV above the valence-band top its energy is below zero, so it would form until it had pushed the Fermi level back.", "The remaining notes are on the crystal's structure and ground state.", "Learned potentials relaxed some other structures of this formula and put them higher, and DFT didn't calculate them, so one may still be lower."]}, "run_times": {"this_property": ["Our DFT code, r²SCAN single point (28 atoms, 24 k-points): 24 s on 4 vCPUs (AMD EPYC).", "Our DFT code, HSE06 single point with band energies (28 atoms, 18 k-points, bands at 1 k-point): 2.1 min on 16 vCPUs (AMD EPYC).", "Our DFT code, r²SCAN single point with band energies (28 atoms, 64 k-points, bands at 4 k-points): 36 s on 4 vCPUs (AMD EPYC).", "Our DFT code, r²SCAN DFPT Γ-point phonons, permittivity and Born charges with their ground state (28 atoms, 24 k-points, further k-points of its own for the field's response): 1.9 min on 16 vCPUs (AMD EPYC).", "pydefect, finite-size charge corrections, 7 runs: 3 s each on 4 vCPUs, summing to 21 s.", "Our DFT code, r²SCAN single point, 4 runs (1 k-point): from 57 s (113 atoms, charged cell) to 97 s (113 atoms, spin-polarised, charged cell) on 4 vCPUs (Intel Xeon), summing to 5.0 min.", "Its runs, timed or not, include those on the perfect crystal, and any on an element, but not those behind its hull of competing phases."]}}